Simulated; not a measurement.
{"formula": "TlBr", "space_group": "Pm-3m", "property": "relaxed structure and ground state", "method": {"name": "BLYP", "program": "dft", "in_general": "The crystal is relaxed with density functional theory in a plane-wave PAW code, using BLYP, a GGA functional, with spin. DFT starts from a learned potential's guess (PET-MAD or PET-OMat) where that lies near the starting structure, and from the starting structure too where the guess goes far. A few collinear magnetic orders are tried wherever a moment survives, and the relaxation keeps the starting symmetry unless such an order lowers it. All this is at 0 K, for perfectly ordered crystals, without zero-point energy, spin–orbit coupling, a Hubbard U or long-range dispersion forces.", "caveats": ["Spin–orbit coupling, which is left out, may narrow this gap. In our tests on 202 insulators with thallium, pooled over methods from PBE and r²SCAN to hybrids and G₀W₀, it took 0.15 eV off the gap in the median, and up to 1.0."]}, "values": {"volume_Å3_per_atom": 36.77, "density_g_per_cm3": 6.42, "formation_energy_eV_per_atom": -0.906, "band_gap_eV": 2.27, "least_direct_gap_eV": 2.27, "magnetic_order": "none"}, "structure": {"cell": {"a": 4.189}, "sites": [["Tl", "1a", 0, 0, 0], ["Br", "1b", 0.5, 0.5, 0.5]], "relaxed_in": "BLYP", "starting_structure": "a measured one from the Crystallography Open Database", "before_relaxation": {"space_group": "Pm-3m", "cell": {"a": 3.98}, "sites": [["Tl", "1a", 0, 0, 0], ["Br", "1b", 0.5, 0.5, 0.5]]}}, "measured": ["Measured at an unlisted temperature: a = 3.980 Å (Wyckoff, Crystal Structures, volume 1, 1963; COD 9008825). The relaxed volume is 16.6% larger."], "notes_on_the_results": {"notes": ["Relaxed TlBr: space group Pm-3m, 2 atoms in the primitive cell, 36.77 Å³ per atom, 6.42 g/cm³", "Neighbours: Tl has 8 Br at 3.63 Å [TlBr₈ cube]. Br has 8 Tl at 3.63 Å.", "Formation energy: −0.906 eV per atom, from hcp Tl (space group P6_3/mmc) and solid Br₂ (space group Cmce).", "Magnetism: no moments survive from a start with parallel spins.", "Band gap (BLYP): 2.27 eV, direct, at X. Spin–orbit coupling, which is left out, may narrow this gap. In our tests on 202 insulators with thallium, pooled over methods from PBE and r²SCAN to hybrids and G₀W₀, it took 0.15 eV off the gap in the median, and up to 1.0."]}, "run_times": {"this_calculation": ["BLYP single point (2 atoms, 128 k-points, spin-polarised): 1 s on 4 vCPUs (Intel Xeon).", "BLYP relaxation, 2 runs (2 atoms): 2 s (500 k-points, 4 steps) and 3 s (128 k-points, 8 steps) on 4 vCPUs (Intel Xeon).", "BLYP single point with band energies, 3 runs (2 atoms, 128 k-points): from 1 s (bands at 50 k-points) to 1 s (bands at 11 k-points) on 4 vCPUs (Intel Xeon), summing to 3 s.", "Together these used 36 vCPU-seconds."]}}